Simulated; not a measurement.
{"formula": "WTe2", "space_group": "P6_3/mmc", "property": "phonon-limited carrier mobility", "of": {"carriers": "electrons"}, "method": {"name": "Iterated Boltzmann equation with all phonons and electron–phonon matrix elements in PBEsol at the structure given, dipoles and quadrupoles included, on bands that our own script fitted to HSE06's, with spin–orbit coupling in the bands but not in the permittivities", "program": "ABINIT 10.8.3, and our DFT code for HSE06's bands", "known_error": "It leaves out defects, dopants and two-phonon scattering, and in our tests on ten mobilities it gave 0.7 to 3.2 times the measured value, and typically 1.7 times. None of those ten was across layers, where GaSe's electrons got 5 to 6.5 times their measured mobility."}, "notes": ["The conductivity mass is the harmonic mean over three axes.", "Values without an axis are means over directions.", "The phonon that bends the layers is hard to interpolate, and our own script may have corrected it, which moved that phonon by 15 to 27% in two tests.", "The remaining notes are on the crystal's structure and ground state.", "A real form can lie above another if it is made at high pressure or temperature. DFT can also misrank two forms, as r²SCAN puts rutile above anatase, and hcp Co above bcc.", "Without spin–orbit coupling, a narrow gap in r²SCAN+rVV10 of a compound of Sb, Te, Hg or Tl can be too wide as well as too narrow.", "With spin–orbit coupling a gap in r²SCAN+rVV10 is usually too narrow, so it needn't be nearer the real one than the gap without."], "caution": "Some of these results are doubtful; see the notes after them.", "structure": {"cell": {"a": 3.539, "c": 14.211}, "sites": [["W", "2c", "1/3", "2/3", 0.25], ["Te", "4f", "1/3", "2/3", 0.6234]], "relaxed_in": "r²SCAN+rVV10", "starting_structure": "a calculated one from the Materials Project"}, "values": {"drift_mobility_300K_cm2_per_V_s": 150, "drift_mobility_by_axis_300K_cm2_per_V_s": {"a": 170, "c": 120}, "weighted_mobility_300K_cm2_per_V_s": 310, "diffusion_coefficient_300K_cm2_per_s": 3.9, "momentum_relaxation_time_300K_fs": 40, "acoustic_branches_share_of_resistance_to_nearest_5_percent": null, "conductivity_mass_300K_in_electron_masses": 0.46, "conductivity_mass_by_axis_300K_in_electron_masses": {"a": 0.43, "c": 0.55}, "density_of_states_mass_of_all_valleys_300K_in_electron_masses": 1.6, "effective_density_of_states_300K_1e19_per_cm3": 5.0, "modelled_seebeck_coefficient_at_1e18_per_cm3_300K_microvolt_per_K": -480, "modelled_highest_power_factor_300K_microwatt_per_cm_K2": 24, "electronic_permittivity": 13.9, "static_permittivity": 14.7, "highest_phonon_energy_meV": 30}, "ground_state": {"method": "r²SCAN+rVV10", "program": "our DFT code", "energy_above_hull_meV_per_atom": 30, "magnetic_order": "none"}, "notes_on_the_results": {"notes": ["Along at least one direction, the mobility isn't converged.", "Of the electrons, 95% lie in six valleys near k = (0.19, 0.19, 0) in the cell's reciprocal vectors and 5% in two valleys at K (72 meV further from the gap). HSE06 can misplace one valley against another by 0.1 eV, which could change the mobility severalfold. The valleys' places and number are PBEsol's.", "The acoustic phonons (the three lowest branches) cause about 45% of the resistance, as found by a run with them alone.", "The permittivities are PBEsol's, with its gap widened by 0.33 eV, as much as HSE06 widens it between PBEsol's edges. 1/ε∞ − 1/ε₀, together with the polar phonons' energy, sets how strongly those of long wavelength scatter. At shorter wavelengths the scattering keeps more of PBEsol's own screening.", "The Seebeck coefficient and the power factor are from a model with these carriers alone, in which the conductivity is a power of the energy, fitted to the Boltzmann equation's solution. The power factor is the highest within the doping that the model covers, at about 4 × 10¹⁹ per cm³. The model leaves out scattering by dopants, screening by their carriers, and phonon drag. In our tests on 19 samples of seven crystals, within the doping that it covers, it gave 0.3 to 1.4 times the measured Seebeck coefficients, and typically 0.8 times. It gave 1.2 to 6 times four measured power factors.", "With PBEsol's own bands (conductivity mass 0.49 mₑ) and electronic permittivity (15.3), the mobility would be about the same. With a third as many wavevectors for the carriers, the mobility is 21% higher, so a finer mesh would probably lower it further. That is for the mean. The coarser mesh gives 230 in the basal plane and 95 along c, so the mobility isn't converged in the basal plane. That coarser mesh, or one like it, gave the acoustic phonons' share and the values on PBEsol's own bands, which may be far off, so the share isn't among the values.", "The remaining notes are on the crystal's structure and ground state.", "The crystal lies 30 meV per atom above another structure of this formula, one from the Materials Project in space group Pmn2_1."]}, "run_times": {"this_property": ["ABINIT, PBEsol search for band valleys with its ground state (6 atoms, bands with spin–orbit coupling): 6.7 min on 32 vCPUs (Intel Xeon).", "ABINIT, PBEsol DFPT electron–phonon coupling with its ground state and iterative Boltzmann mobilities (6 atoms, 50-point q-mesh, k-meshes up to 58×58×8 near the band edge, bands with spin–orbit coupling): 71 min on 60 vCPUs (AMD EPYC)."]}}